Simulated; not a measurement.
{"formula": "C16H12BrNO5S", "space_group": "P-1", "property": "effective masses", "method": {"name": "r²SCAN+rVV10 without spin–orbit coupling or phonons, as the bare bands' conductivity masses, averaged over each edge's carriers at 300 K", "program": "The DFT code and BoltzTraP2 26.3.1"}, "notes": ["A carrier's mass is the harmonic mean over directions.", "The distance to the next band is the least at one k-point, among the states within 0.1 eV of the edge.", "A density-of-states mass gives the effective density of states at 300 K, and can lie under the conductivity mass where a band isn't parabolic.", "Values are capped at 50 mₑ. A heavier mass is only rough, and the interpolation's noise can make it far too light.", "Coordinates of k are in the reciprocal axes of the conventional cell.", "The remaining notes are on the crystal's structure and ground state.", "In a crystal of molecules, the gap in r²SCAN+rVV10 was typically 35 to 45% narrower than by G₀W₀ in our tests."], "values": {"electron_mass_mₑ": 12, "electron_masses_by_direction_mₑ": {"along a": 4.2, "normal to the ac plane": "over 50", "normal to the ab plane": "over 50"}, "electron_density_of_states_mass_mₑ": 11, "effective_density_of_conduction_states_at_300_K_per_cm3": 9.5e+20, "conduction_bottom_at": "near k = (0.43, −0.04, 0.52)", "distance_to_the_next_conduction_band_eV": 0.0, "hole_mass_mₑ": 10, "hole_masses_by_direction_mₑ": {"at 14° from a": 5.3, "at 14° from the normal to the ab plane": 11, "at 3° from the normal to the ac plane": "over 50"}, "hole_density_of_states_mass_mₑ": 5.7, "effective_density_of_valence_states_at_300_K_per_cm3": 3.4e+20, "valence_top_at": "zone-boundary point k = (0.5, 0, 0)", "distance_to_the_next_valence_band_eV": 0.06}, "structure": {"cell": {"a": 5.254, "b": 11.633, "c": 12.675, "alpha": 88.6, "beta": 79.01, "gamma": 83.1}, "sites": [["C", "2i", 0.0075, 0.3834, 0.1514], ["C", "2i", 0.056, 0.2589, 0.1345], ["C", "2i", 0.0626, 0.5828, 0.1342], ["C", "2i", 0.0945, 0.7925, 0.3861], ["C", "2i", 0.1305, 0.6791, 0.4229], ["C", "2i", 0.1688, 0.7928, 0.7913], ["C", "2i", 0.1594, 0.4691, 0.1078], ["C", "2i", 0.1804, 0.3897, 0.7992], ["C", "2i", 0.2107, 0.8792, 0.4262], ["C", "2i", 0.2369, 0.5901, 0.7819], ["C", "2i", 0.2832, 0.6511, 0.5], ["C", "2i", 0.3094, 0.9765, 0.7985], ["C", "2i", 0.3335, 0.4754, 0.7568], ["C", "2i", 0.3627, 0.8528, 0.5039], ["C", "2i", 0.3977, 0.7387, 0.5396], ["C", "2i", 0.4574, 0.0458, 0.8572], ["H", "2i", 0.0268, 0.1849, 0.6731], ["H", "2i", 0.0387, 0.6117, 0.3923], ["H", "2i", 0.0942, 0.8366, 0.7239], ["H", "2i", 0.1806, 0.9674, 0.3974], ["H", "2i", 0.254, 0.2999, 0.7814], ["H", "2i", 0.3099, 0.563, 0.5291], ["H", "2i", 0.3457, 0.4454, 0.0553], ["H", "2i", 0.3241, 0.0882, 0.9258], ["H", "2i", 0.3908, 1.01, 0.1123], ["H", "2i", 0.4519, 0.9184, 0.5379], ["H", "2i", 0.5399, 0.1118, 0.8035], ["H", "2i", 0.5228, 0.4519, 0.7074], ["O", "2i", 0.2215, 0.0067, 0.7196], ["O", "2i", 0.2304, 0.2019, 0.0749], ["O", "2i", 0.2786, 0.8713, 0.8466], ["O", "2i", 0.2718, 0.4059, 0.3773], ["O", "2i", 0.298, 0.1948, 0.3402], ["N", "2i", 0.3574, 0.6914, 0.7541], ["S", "2i", 0.4209, 0.2943, 0.3585], ["Br", "2i", 0.2597, 0.7034, 0.076]], "relaxed_in": "r²SCAN+rVV10", "starting_structure": "a measured one from the Crystallography Open Database"}, "ground_state": {"method": "r²SCAN+rVV10", "program": "dft", "energy_above_hull_meV_per_atom": 287, "magnetic_order": "none"}, "notes_on_the_results": {"notes": ["The conduction band comes within 0.02 eV of its bottom at the zone-boundary point k = (0.5, 0, 0) too.", "Electrons, whose edge lies at a point near k = (0.43, −0.04, 0.52): 4.17 mₑ along a, 160 normal to the ac plane and 510 normal to the ab plane, with a harmonic mean of 12.1. Their band comes within 0.02 eV of that edge at the zone-boundary point k = (0.5, 0, 0), where the gap counts as direct. Their density-of-states mass, with all bands and valleys, is 11.3 mₑ. At the edge's own wavevector, the next band lies 0.05 eV higher. Among the states within 0.1 eV of the edge, that vertical distance falls to zero.", "Holes, whose edge lies at the zone-boundary point k = (0.5, 0, 0): 5.35 mₑ at 14° from a, 10.8 at 14° from the normal to the ab plane and 76 at 3° from the normal to the ac plane, with a harmonic mean of 10.2. Their density-of-states mass, with all bands and valleys, is 5.71 mₑ. At the edge's own wavevector, the next band lies 0.13 eV lower. Among the states within 0.1 eV of the edge, that vertical distance falls to about 0.06 eV.", "The remaining notes are on the crystal's structure and ground state.", "Its volume ends 5% smaller than in the measured structure from which it began. The calculation leaves out thermal and zero-point expansion."], "on_the_method": {"known_error": "We have no test on crystals of molecules or on bands as narrow as its electrons' and holes', whose masses depend strongly on the functional, and whose real carriers often hop as small polarons."}}, "run_times": {"this_property": ["r²SCAN+rVV10 single point with band energies, 6 runs (72 atoms, 16 k-points): from 24 s (bands at 1 k-point) to 2.2 min (bands at 320 k-points) on 16 vCPUs, summing to 5.8 min.", "BoltzTraP2, band interpolation and Boltzmann transport (72 atoms, 4 bands, 389 irreducible k-points): 3 s on 4 vCPUs (AMD EPYC).", "Together these used 92 vCPU-minutes."]}}